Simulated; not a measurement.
{"formula": "C17H10F5FeNO", "space_group": "P2_1", "property": "spin–orbit splittings at the band edges", "method": {"name": "r²SCAN with spin–orbit coupling", "program": "dft", "known_error": "In our tests on 11 semiconductors with no atom heavier than tellurium, r²SCAN's split-off energies were typically 5% under the measured ones (in Carrier and Wei, arXiv:cond-mat/0403409), while its gaps are usually too narrow, and its spin splittings have had only one test against measurement (Sakano et al., arXiv:1205.3005)."}, "notes": ["The bands, and so the gap, were made self-consistent with spin–orbit coupling, with no atom moved.", "Coordinates of k are in the reciprocal axes of the conventional cell."], "caution": "The crystal's structure or ground state is in some doubt; see the notes after the results.", "values": {"r²SCAN_gap_without_the_coupling_eV": 1.92, "r²SCAN_gap_with_the_coupling_eV": 1.9, "valence_top_at": "zone-boundary point k = (0, 0.5, 0.5)", "conduction_bottom_at": "zone-boundary point k = (0, 0, 0.5)", "valence_spin_splitting_meV": 0, "valence_spin_splitting_coefficient_α_eV_Å": "under 0.05", "conduction_spin_splitting_meV": 0, "conduction_spin_splitting_coefficient_α_eV_Å": "under 0.05"}, "structure": {"cell": {"a": 5.988, "b": 9.833, "c": 11.564, "beta": 93.67}, "sites": [["N", "2a", 0.1455, 0.0011, 0.253], ["H", "2a", 0.0549, 0.0549, 0.6515], ["H", "2a", -0.0479, 0.3757, 0.1725], ["H", "2a", 0.1124, 0.586, 0.9086], ["H", "2a", 0.1301, 0.4079, 0.7649], ["H", "2a", 0.2625, 0.1209, 0.9773], ["H", "2a", 0.3468, 0.6786, 0.3703], ["H", "2a", 0.3938, 0.0736, 0.7893], ["H", "2a", 0.4261, 0.7602, -0.0029], ["H", "2a", 0.3573, 0.3873, 0.0864], ["H", "2a", 0.4454, 0.9424, 0.1807], ["Fe", "2a", 0.1565, 0.6287, 0.1472], ["C", "2a", 0.0693, 0.2861, 0.8832], ["C", "2a", 0.1096, 0.1789, 0.9643], ["C", "2a", 0.0905, 0.6596, 0.976], ["C", "2a", 0.0865, 0.534, 0.298], ["C", "2a", 0.1023, 0.1485, 0.4127], ["C", "2a", 0.09, 0.4388, 0.2051], ["C", "2a", 0.158, 0.8317, 0.1102], ["C", "2a", 0.1671, 0.2531, 0.4876], ["C", "2a", 0.2342, 0.1031, 0.3243], ["C", "2a", 0.2566, 0.7513, 0.0226], ["C", "2a", 0.2655, 0.931, 0.1848], ["C", "2a", 0.3, 0.5982, 0.31], ["C", "2a", 0.3062, 0.4443, 0.1599], ["C", "2a", 0.3719, 0.3164, 0.4775], ["C", "2a", 0.4366, 0.5433, 0.2246], ["C", "2a", 0.437, 0.1728, 0.3151], ["C", "2a", 0.4945, 0.7764, 0.6099], ["O", "2a", 0.2165, 0.34, 0.8125], ["F", "2a", 0.0947, 0.5891, 0.5741], ["F", "2a", 0.0329, 0.2939, 0.5683], ["F", "2a", 0.3008, 0.8398, 0.6224], ["F", "2a", 0.429, 0.6439, 0.7701], ["F", "2a", 0.44, 0.415, 0.5502]], "relaxed_in": "r²SCAN+rVV10", "starting_structure": "a measured one from the Crystallography Open Database"}, "ground_state": {"method": "r²SCAN+rVV10", "program": "dft", "energy_above_hull_meV_per_atom": 418, "magnetic_order": "none"}, "notes_on_the_results": {"notes": ["Without the coupling, neither edge is a threefold level that lies clear of the other bands, so no split-off energy is given.", "Spins at the valence edge: the band's two branches lie within 1 meV of each other. Near the zone-boundary point k = (0, 0.5, 0.5) they have no splitting that is linear in k, or one with a coefficient under 0.05 eV Å. The fit gives about 0.022, which is too small to be resolved here.", "Spins at the conduction edge: the band's two branches lie within 1 meV of each other. Near the zone-boundary point k = (0, 0, 0.5) they have no splitting that is linear in k, or one with a coefficient under 0.05 eV Å.", "The remaining notes are on the crystal's structure and ground state.", "The crystal's relaxation moved far from the starting structure.", "Its volume ends 8% smaller than in the measured structure from which it began. The calculation leaves out thermal and zero-point expansion.", "In our tests on crystals of molecules, so narrow a gap in r²SCAN+rVV10 was typically 40 to 50% narrower than HSE06's."]}, "run_times": {"this_property": ["r²SCAN single point, 2 runs (70 atoms): 8 s (16 k-points) and 20 s (60 k-points) on 16 vCPUs (AMD EPYC).", "r²SCAN single point with band energies, 2 runs (70 atoms, 16 k-points): 21 s (bands at 31 k-points) and 52 s (bands at 69 k-points) on 16 vCPUs.", "r²SCAN+SOC single point with band energies (70 atoms, 16 k-points, with a search for the band edges over many further k-points): 2.6 min on 16 vCPUs (AMD EPYC).", "Together these used 68 vCPU-minutes."]}}